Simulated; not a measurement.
{"formula": "CsAlSiO4", "space_group": "Pna2_1", "property": "elastic stiffness", "method": {"name": "r²SCAN, from the stresses under strains of about 1% with the atoms relaxed, at 0 K", "program": "dft", "known_error": "In our tests of r²SCAN on semiconductors and insulators without moments, the bulk modulus was typically 6% from the measured one (167 crystals), and the shear modulus 4%, mostly too high (57)."}, "notes": ["The constants are the independent ones, in Voigt's notation, with x along a and y in the plane of a and b.", "The first three moduli are a polycrystal's, as Hill's means of Reuss's and Voigt's bounds, and they give the sound speeds and the Debye temperature. The hydrostatic bulk modulus is a single crystal's, in the limit of zero pressure. The minimum conductivity is Cahill's estimate of what vibrations alone would carry in the same solid fully disordered, at high temperature, and isn't the crystal's.", "An elastically stable crystal can still have unstable vibrations.", "The remaining notes are on the crystal's structure and ground state.", "The gap in r²SCAN is typically 20 to 30% too narrow, by our tests."], "caution": "Some of these results are doubtful; see the notes after them.", "values": {"bulk_modulus_GPa": 51.9, "shear_modulus_GPa": 29.1, "young_modulus_GPa": 73.5, "poisson_ratio": 0.26, "elastically_stable": true, "elastic_constants_GPa": {"C11": 51.1, "C12": 44.7, "C13": 39.5, "C22": 101, "C23": 23.2, "C33": 129, "C44": 53.0, "C55": 20.8, "C66": 42.1}, "density_g_per_cm3": 3.65, "hydrostatic_bulk_modulus_GPa": 48.8, "bulk_modulus_bounds_GPa": [48.8, 55.0], "shear_modulus_bounds_GPa": [23.4, 34.7], "universal_anisotropy_index": 2.5, "bulk_over_shear_modulus": 1.78, "young_moduli_along_x_y_z_GPa": [24.4, 60.4, 96.0], "linear_compressibilities_along_x_y_z_per_TPa": [15.4, 2.51, 2.61], "longitudinal_sound_speed_km_per_s": 4.99, "transverse_sound_speed_km_per_s": 2.82, "mean_sound_speed_km_per_s": 3.14, "debye_temperature_K": 368, "minimum_lattice_thermal_conductivity_W_per_m_K": 0.92}, "measured": ["Measured: bulk modulus 42 GPa (ABW framework type zeolite, orthorhombic, 298 K, third-order Birch-Murnaghan fit, synchrotron powder X-ray diffraction)."], "structure": {"cell": {"a": 8.938, "b": 9.445, "c": 5.435}, "sites": [["Cs", "4a", 0.0007, 0.2017, 0], ["Al", "4a", 0.1833, 0.5842, -0.0087], ["Si", "4a", 0.19, 0.4154, 0.491], ["O", "4a", 0.0099, 0.4116, 0.4908], ["O", "4a", 0.2483, 1.0132, 0.7661], ["O", "4a", 0.2474, 0.7563, 0.9552], ["O", "4a", 0.2481, 0.9808, 0.2486]], "relaxed_in": "r²SCAN", "starting_structure": "a measured one from the Crystallography Open Database"}, "ground_state": {"method": "r²SCAN", "program": "dft", "energy_above_hull_meV_per_atom": 0, "magnetic_order": "none"}, "notes_on_the_results": {"notes": ["The crystal is so anisotropic that its polycrystal's shear modulus, and what follows from that, is only a rough guide."]}, "run_times": {"this_property": ["r²SCAN relaxation in a fixed cell for the elastic constants, 7 runs (28 atoms, 54 k-points): from 16 s (1 step) to 59 s (6 steps) on 16 vCPUs (AMD EPYC), summing to 4.4 min."]}}